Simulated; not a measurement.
{"formula": "BaMnO3", "space_group": "P6_3/mmc", "property": "phonon spectrum", "method": {"name": "harmonic phonons by finite displacements in r²SCAN+U", "program": "The DFT code for the forces and phonopy 4.13 for the interpolation, with our own scripts for the force constants and sums", "known_error": "In our tests of r²SCAN on magnetic insulators, mostly with a U, the highest optical frequency at Γ, without any longitudinal shift, was typically 1% from the measured one and at worst 35% (17 crystals), and the entropy, which lacks the spins' part, up to 22% too low (4)."}, "notes": ["The force constants are from frozen waves at 4 distinct wavevectors, on a superlattice that is at least 11 Å across.", "The LO–TO splitting is from Born charges and ε∞ found by perturbation theory with PBEsol+U, on the crystal as relaxed in PBEsol+U, with a U of 3.9 eV on Mn, so the longitudinal modes and the highest frequency are less sure than the rest.", "The sums over the modes are given whether or not the crystal survives to each temperature, and leave out anharmonicity, thermal expansion and the spins' part.", "An instability between the calculated wavevectors could be missed, as could a weak one to a uniform strain.", "The Debye temperature is that of a Debye spectrum with the same mean frequency, and can lie far from the usual one, which rests on the sound waves.", "The dispersion's lines are in the reciprocal axes of the conventional cell, and run from Γ up to the wave that doubles the primitive cell. A point with * is interpolated, which is least sure for the lowest branches, and can make a real mode imaginary. At ζ = 0 the longitudinal modes have their shift for that direction.", "The remaining notes are on the crystal's structure and ground state.", "In our tests on oxides, the gap in r²SCAN with a U missed measured ones by 0.5 eV on average, and was about as often too wide as too narrow.", "r²SCAN+U can choose the wrong magnetic order, or give one to a crystal that really has none."], "structure": {"cell": {"a": 5.647, "c": 9.227}, "sites": [["Ba", "2a", 0, 0, 0], ["Ba", "2c", "1/3", "2/3", 0.25], ["Mn", "4f", "1/3", "2/3", 0.6124], ["O", "6g", 0.5, 0, 0], ["O", "6h", 0.8118, 0.6236, 0.25]], "relaxed_in": "r²SCAN+U (U = 1.7 eV on Mn)", "starting_structure": "a calculated one from the Materials Project"}, "values": {"has_imaginary_modes": false, "highest_frequency_cm-1": 718, "optical_frequencies_at_gamma_cm-1": [73, 78, 85, 85, 108, 108, 128, 129, 129, 160, 162, 162, 162, 162, 173, 233, 239, 239, 246, 246, 265, 270, 282, 282, 305, 331, 331, 335, 337, 344, 344, 344, 344, 414, 436, 436, 436, 436, 439, 439, 439, 439, 450, 450, 489, 489, 495, 495, 547, 547, 555, 555, 599, 629, 649, 654, 718], "frequencies_at_zone_boundary_cm-1": {"A": [55, 55, 55, 55, 71, 71, 123, 123, 123, 123, 126, 126, 168, 168, 168, 168, 184, 184, 199, 199, 234, 234, 234, 234, 293, 293, 312, 312, 312, 312, 343, 343, 343, 343, 389, 389, 429, 429, 429, 429, 429, 429, 450, 450, 450, 450, 495, 495, 495, 495, 550, 550, 550, 550, 600, 600, 639, 639, 711, 711], "M": [60, 67, 96, 97, 99, 106, 106, 111, 112, 121, 123, 147, 167, 177, 187, 210, 211, 213, 219, 234, 238, 251, 265, 272, 273, 281, 306, 320, 320, 324, 334, 339, 343, 358, 371, 374, 405, 410, 417, 425, 430, 439, 441, 450, 461, 470, 485, 486, 489, 496, 546, 553, 559, 581, 587, 610, 614, 638, 671, 695], "L": [64, 64, 99, 99, 107, 107, 108, 108, 121, 121, 136, 136, 165, 165, 180, 180, 215, 215, 224, 224, 260, 260, 274, 274, 283, 283, 316, 316, 325, 325, 330, 330, 342, 342, 382, 382, 412, 412, 426, 426, 429, 429, 450, 450, 452, 452, 484, 484, 495, 495, 548, 548, 576, 576, 590, 590, 634, 634, 678, 678]}, "dispersion_cm-1": {"(ζ, 0, 0)": {"ζ = 0": [0, 0, 0, 73, 78, 85, 85, 108, 108, 128, 129, 130, 161, 162, 162, 162, 173, 193, 233, 239, 239, 246, 249, 265, 270, 282, 282, 305, 331, 331, 335, 337, 344, 344, 344, 346, 414, 436, 436, 437, 437, 439, 439, 439, 450, 450, 459, 489, 495, 495, 546, 547, 555, 555, 599, 629, 645, 649, 654, 718], "ζ = 1/4*": [49, 59, 70, 80, 97, 99, 101, 107, 119, 122, 123, 129, 164, 165, 173, 188, 191, 197, 235, 237, 240, 245, 253, 272, 277, 282, 294, 312, 315, 321, 335, 340, 345, 354, 360, 370, 402, 416, 428, 430, 437, 439, 440, 450, 454, 473, 473, 476, 489, 496, 546, 555, 555, 558, 607, 618, 623, 647, 665, 705], "ζ = 1/2": [60, 67, 96, 97, 99, 106, 106, 111, 112, 121, 123, 147, 167, 177, 187, 210, 211, 213, 219, 234, 238, 251, 265, 272, 273, 281, 306, 320, 320, 324, 334, 339, 343, 358, 371, 374, 405, 410, 417, 425, 430, 439, 441, 450, 461, 470, 485, 486, 489, 496, 546, 553, 559, 581, 587, 610, 614, 638, 671, 695]}, "(ζ, ζ, 0)": {"ζ = 0": [0, 0, 0, 73, 78, 85, 85, 108, 108, 128, 129, 130, 161, 162, 162, 162, 173, 193, 233, 239, 239, 246, 249, 265, 270, 282, 282, 305, 331, 331, 335, 337, 344, 344, 344, 346, 414, 436, 436, 437, 437, 439, 439, 439, 450, 450, 459, 489, 495, 495, 546, 547, 555, 555, 599, 629, 645, 649, 654, 718], "ζ = 1/3*": [60, 66, 97, 97, 107, 107, 109, 109, 112, 123, 133, 133, 192, 192, 192, 196, 196, 229, 231, 231, 232, 259, 259, 262, 268, 296, 312, 312, 312, 312, 343, 343, 362, 362, 362, 387, 410, 410, 411, 411, 420, 448, 450, 450, 455, 473, 486, 486, 495, 496, 541, 541, 571, 580, 580, 614, 626, 626, 680, 680], "ζ = 1/2": [60, 67, 96, 97, 99, 106, 106, 111, 112, 121, 123, 147, 167, 177, 187, 210, 211, 213, 219, 234, 238, 251, 265, 272, 273, 281, 306, 320, 320, 324, 334, 339, 343, 358, 371, 374, 405, 410, 417, 425, 430, 439, 441, 450, 461, 470, 485, 486, 489, 496, 546, 553, 559, 581, 587, 610, 614, 638, 671, 695]}, "(0, 0, ζ)": {"ζ = 0": [0, 0, 0, 78, 82, 85, 85, 108, 108, 128, 129, 129, 162, 162, 162, 162, 167, 173, 233, 239, 239, 246, 246, 265, 270, 282, 282, 305, 331, 331, 335, 344, 344, 344, 344, 394, 436, 436, 437, 437, 439, 439, 439, 439, 450, 450, 489, 489, 495, 495, 547, 547, 555, 555, 584, 599, 629, 649, 690, 718], "ζ = 1/4*": [29, 29, 55, 74, 74, 77, 94, 115, 115, 127, 127, 130, 165, 165, 165, 165, 168, 180, 220, 231, 235, 235, 241, 241, 279, 292, 292, 302, 326, 326, 343, 343, 345, 345, 360, 397, 429, 429, 433, 434, 434, 435, 447, 447, 450, 450, 491, 491, 496, 496, 548, 548, 553, 553, 591, 601, 632, 646, 698, 717], "ζ = 1/2": [55, 55, 55, 55, 71, 71, 123, 123, 123, 123, 126, 126, 168, 168, 168, 168, 184, 184, 199, 199, 234, 234, 234, 234, 293, 293, 312, 312, 312, 312, 343, 343, 343, 343, 389, 389, 429, 429, 429, 429, 429, 429, 450, 450, 450, 450, 495, 495, 495, 495, 550, 550, 550, 550, 600, 600, 639, 639, 711, 711]}}, "density_of_states": {"bin_width_cm-1": 40, "percent_of_modes": [0, 4, 11, 5, 7, 6, 7, 8, 8, 4, 9, 9, 5, 5, 3, 5, 2, 2]}, "mean_frequency_cm-1": 335, "mean_frequency_by_element_cm-1": {"Ba": 112, "Mn": 325, "O": 413}, "debye_temperature_of_the_mean_frequency_K": 643, "widest_gap_cm-1": 45, "branch_groups": [{"branches": 12, "range_cm-1": [0, 147], "kinetic_energy_percent": {"Ba": 90}}, {"branches": 38, "range_cm-1": [160, 496], "kinetic_energy_percent": {"O": 71, "Mn": 26}}, {"branches": 10, "range_cm-1": [541, 718], "kinetic_energy_percent": {"O": 87, "Mn": 13}}], "zero_point_energy_meV_per_atom": 62.4, "vibrational_free_energy_meV_per_atom": {"50 K": 62, "100 K": 61, "200 K": 51, "298 K": 34, "600 K": -56, "1000 K": -231}, "vibrational_entropy_J_per_K_mol_atoms": {"50 K": 1.4, "100 K": 5.1, "200 K": 13.3, "298 K": 20.3, "600 K": 35.6, "1000 K": 47.8}, "isochoric_heat_capacity_J_per_K_mol_atoms": {"50 K": 3.1, "100 K": 8.0, "200 K": 15.7, "298 K": 19.6, "600 K": 23.4, "1000 K": 24.3}, "isochoric_specific_heat_at_298_K_J_per_g_K": 0.408, "mean_on_site_force_constant_N_per_m": {"Ba": 118, "Mn": 402, "O": 181}, "rms_displacement_along_one_axis_at_298_K_Å": {"Ba": 0.078, "Mn": 0.055, "O": 0.075}, "rms_displacement_along_one_axis_at_0_K_Å": {"Ba": 0.035, "Mn": 0.034, "O": 0.055}, "rms_displacement_by_axis_at_298_K_Å": {"Ba": {"c": 0.09, "perpendicular to c": 0.07}, "Mn": {"c": 0.052, "perpendicular to c": 0.057}, "O": {"c": 0.073, "perpendicular to c": 0.076}}}, "measured": ["Measured on BaMnO3 (15R hexagonal perovskite, R-3m): Debye temperature 358 K (ceramic, calorimetric, relaxation calorimetry).", "Measured on BaMnO3 (P63mc): highest zone-centre phonon 663 cm⁻¹ (polycrystal, 300 K, infrared reflectivity)."], "ground_state": {"method": "r²SCAN+U", "program": "dft", "energy_above_hull_meV_per_atom": 10, "magnetic_order": "antiferromagnetic"}, "notes_on_the_results": {"notes": ["The optical frequencies at Γ are without the shift of the longitudinal modes, which takes none above the highest.", "The zone's boundary is listed only where a wave doubles the cell. The softest mode there has 65% of its kinetic energy on Ba, 18% on O and 18% on Mn, and moves the atoms mostly perpendicular to c.", "The forces are those of its calculated antiferromagnetic order at 0 K.", "The remaining notes are on the crystal's structure and ground state.", "The crystal lies 10 meV per atom above another structure of this formula, a measured one (COD 4002228) in space group P6_3/mmc too but with its atoms arranged differently."]}, "run_times": {"this_property": ["r²SCAN+U single point (20 atoms, 144 k-points, spin-polarised): 59 s on 4 vCPUs (AMD EPYC).", "r²SCAN+U single point, 35 runs (spin-polarised): from 33 s (20 atoms, 144 k-points) to 2.3 min (40 atoms, 72 k-points) on 16 vCPUs, summing to 37 min.", "PBEsol+U single point, 2 runs (20 atoms, spin-polarised): 11 s (48 k-points) and 35 s (196 k-points) on 4 vCPUs (AMD EPYC).", "PBEsol+U relaxation (20 atoms, 48 k-points, spin-polarised, 6 steps): 29 s on 4 vCPUs (AMD EPYC).", "PBEsol+U single point with band energies (20 atoms, 196 k-points, bands at 48 k-points, spin-polarised): 19 s on 16 vCPUs (AMD EPYC).", "PBEsol+U single point with band energies (20 atoms, 196 k-points, bands at 3 k-points, spin-polarised): 31 s on 4 vCPUs (AMD EPYC).", "PBEsol+U DFPT permittivity and Born charges with their ground state (20 atoms, 75 k-points, further k-points of its own for the field's response, spin-polarised): 25 s on 16 vCPUs (AMD EPYC).", "phonopy, phonon spectrum and thermal properties from given force constants (20 atoms): 4 s on 4 vCPUs (AMD EPYC).", "phonopy, phonon density of states from given force constants (20 atoms): 3 s on 4 vCPUs (AMD EPYC).", "phonopy, phonon dispersion from given force constants (20 atoms): 2 s on 4 vCPUs (AMD EPYC).", "Together these used 10 vCPU-hours."]}}